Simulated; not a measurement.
{"formula": "ZnIn2Se4", "space_group": "I-4", "property": "surface energy and band edges", "of": {"face": "(1 1 0)", "termination": "half a plane of ZnIn, with Se at 0.19 Å beneath it as cut"}, "method": {"name": "r²SCAN+rVV10 on a slab, with HSE06 for the band edges that are marked so", "program": "dft", "known_error": "In our tests on ten faces, ionisation energies were on average 0.4 eV off in HSE06 and 0.8 in r²SCAN, and up to 1.1 and 1.7 too low (MgO), and seven faces' affinities 0.3 and 0.4 eV off on average, and up to 0.9 and 1.2; the surface energy is untested."}, "notes": ["The band edges are the crystal's own, and leave out the face's states in the gap.", "The cut leaves half of one plane on each side, and a face that ends in a whole plane can have very different values.", "The cut breaks 8.6 In–Se (2.60 Å) and 4.3 Zn–Se (2.46 Å) bonds per nm², for the two new faces together.", "The slab is bare and stoichiometric. A learned potential (PET-OMat) chose its cut and starting positions, from which r²SCAN+rVV10 relaxed it, with its middle held. A reconstruction may have been missed.", "The remaining notes are on the crystal's structure and ground state.", "The gap in r²SCAN+rVV10 is typically 20 to 30% too narrow, by our tests."], "caution": "Some of these results are doubtful; see the notes after them.", "structure": {"cell": {"a": 5.702, "c": 11.535}, "sites": [["Zn", "2a", 0, 0, 0], ["In", "2b", 0, 0, 0.5], ["In", "2c", 0, 0.5, 0.25], ["Se", "8g", 0.2153, 0.2635, 0.8685]], "relaxed_in": "r²SCAN+rVV10", "starting_structure": "a measured one from the Crystallography Open Database", "slab": {"atoms": 84, "thickness_A": 24.2, "surface_cell": {"a": 8.06, "b": 11.54, "gamma": 90.0}}}, "values": {"surface_energy_J_per_m2": 0.88, "ionisation_energy_eV": 5.98, "electron_affinity_eV": 4.51, "ionisation_energy_hse06_eV": 6.25, "electron_affinity_hse06_eV": 4.31, "gap_at_face_eV": 1.37, "filled_surface_states_above_valence_top_eV": 0.1, "tensile_surface_stress_averaged_over_directions_N_per_m": 0.7, "outer_atoms_move_out_from_slab_middle_A": {"In": -0.3, "Zn": -0.97}}, "ground_state": {"method": "r²SCAN+rVV10", "program": "dft", "energy_above_hull_meV_per_atom": 0, "magnetic_order": "none"}, "notes_on_the_results": {"notes": ["Relaxing forms new Se–Se bonds of 2.38 Å.", "It moves Se atoms by up to 2.8 Å, so the values are of a face that has rearranged, and may no longer end as it was cut.", "Another cut of this face, which the learned potential puts about as low or lower, wasn't calculated to the end or failed a check."]}, "run_times": {"this_property": ["The learned potential PET-OMat, first guess at the structure, which DFT may not use (7 atoms): 10 s on 4 vCPUs (AMD EPYC).", "The learned potential PET-OMat, screening and relaxations of candidate slabs, 4 runs (at most 128 atoms): from 44 s (1 face) to 4.1 min (14 faces) on 16 vCPUs, summing to 7.1 min.", "r²SCAN+rVV10 single point, 24 runs: from 8 s (14 atoms, 40 k-points) to 2.8 min (56 atoms, 50 k-points, cell with vacuum) on 16 vCPUs, summing to 22 min.", "r²SCAN+rVV10 single point, 5 runs: from 10 s (7 atoms, 72 k-points) to 17 s (7 atoms, 80 k-points) on 4 vCPUs (AMD EPYC), summing to 66 s.", "r²SCAN+rVV10 relaxation in a fixed cell, 6 runs (cell with vacuum): from 27 s (28 atoms, 6 k-points, 5 steps) to 2.3 min (84 atoms, 4 k-points, 8 steps) on 16 vCPUs (AMD EPYC), summing to 6.8 min.", "r²SCAN+rVV10 single point with band energies, 3 runs (cell with vacuum): from 78 s (42 atoms, 8 k-points, bands at 18 k-points) to 3.8 min (84 atoms, 6 k-points, bands at 14 k-points) on 16 vCPUs (AMD EPYC), summing to 7.3 min.", "r²SCAN+rVV10 single point with band energies, 2 runs (7 atoms, bands at 1 k-point): 9 s (75 k-points) and 10 s (4×4×4 k-mesh) on 4 vCPUs (AMD EPYC).", "HSE06 single point, 4 runs: from 18 s (7 atoms, 75 k-points) to 3.4 min (56 atoms, 4 k-points, cell with vacuum) on 16 vCPUs, summing to 9.0 min.", "Together these used 14 vCPU-hours.", "These runs were for 7 cuts of its faces together."]}}